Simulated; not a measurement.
{"formula": "YAg2SbSe4", "space_group": "P2/m", "property": "elastic stiffness", "method": {"name": "r²SCAN, from the stresses under strains of about 1% with the atoms relaxed, at 0 K", "program": "dft", "known_error": "In our tests of r²SCAN on semiconductors and insulators without moments, the bulk modulus was typically 6% from the measured one (167 crystals), and the shear modulus 4%, mostly too high (57). The strained cells have tetrahedra with Blöchl's correction."}, "notes": ["The constants are the independent ones, in Voigt's notation, with x along a and y in the plane of a and b.", "The first three moduli are a polycrystal's, as Hill's means of Reuss's and Voigt's bounds, and they give the sound speeds and the Debye temperature. The hydrostatic bulk modulus is a single crystal's, in the limit of zero pressure. The minimum conductivity is Cahill's estimate of what vibrations alone would carry in the same solid fully disordered, at high temperature, and isn't the crystal's.", "An elastically stable crystal can still have unstable vibrations.", "The values leave out spin–orbit coupling.", "The remaining notes are on the crystal's structure and ground state.", "r²SCAN puts Cu's and Ag's filled d levels too high, so such a compound's gap is typically 0.6 to 1.1 eV too narrow, and can close."], "structure": {"cell": {"a": 6.921, "b": 4.123, "c": 7.187, "beta": 110.49}, "sites": [["Ag", "1a", 0, 0, 0], ["Ag", "1f", 0, 0.5, 0.5], ["Y", "1e", 0.5, 0.5, 0], ["Sb", "1g", 0.5, 0, 0.5], ["Se", "2m", 0.2535, 0, 0.7499], ["Se", "2n", 0.2481, 0.5, 0.2471]], "relaxed_in": "r²SCAN", "starting_structure": "a calculated one from the Alexandria database"}, "values": {"bulk_modulus_GPa": 62.3, "shear_modulus_GPa": 20.0, "young_modulus_GPa": 54.2, "poisson_ratio": 0.35, "elastically_stable": true, "elastic_constants_GPa": {"C11": 72.6, "C12": 44.4, "C13": 50.7, "C22": 111, "C23": 49.7, "C33": 99.2, "C44": 28.8, "C55": 17.8, "C66": 14.4, "C15": -0.1, "C25": 2.0, "C35": -9.4, "C46": -3.0}, "density_g_per_cm3": 6.42, "hydrostatic_bulk_modulus_GPa": 61.0, "bulk_modulus_bounds_GPa": [61.0, 63.6], "shear_modulus_bounds_GPa": [18.6, 21.4], "universal_anisotropy_index": 0.78, "bulk_over_shear_modulus": 3.11, "young_moduli_along_x_y_z_GPa": [41.9, 76.8, 54.2], "linear_compressibilities_along_x_y_z_per_TPa": [8.78, 3.74, 3.88], "longitudinal_sound_speed_km_per_s": 3.72, "transverse_sound_speed_km_per_s": 1.77, "mean_sound_speed_km_per_s": 1.99, "debye_temperature_K": 205, "minimum_lattice_thermal_conductivity_W_per_m_K": 0.49}, "ground_state": {"method": "r²SCAN", "program": "dft", "energy_above_hull_meV_per_atom": 39, "magnetic_order": "none"}, "run_times": {"this_property": ["r²SCAN relaxation in a fixed cell for the elastic constants, 8 runs (8 atoms, 1,700 k-points): from 35 s to 78 s (both of those: 3 steps) on 16 vCPUs (AMD EPYC), summing to 7.0 min."]}}